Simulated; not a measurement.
{"formula": "YbIrF7", "space_group": "P2_1", "property": "electric field gradients and quadrupole couplings", "method": {"name": "r²SCAN", "program": "dft", "known_error": "These runs use the DFT code's usual PAW data, as the ground state did."}, "notes": ["The gradients are for atoms at rest. Vzz is the tensor's principal value of largest size. A coupling is the size of eQVzz/h, for the isotope's tabulated quadrupole moment Q (Stone, IAEA, INDC(NDS)-0833, 2021). A site's number counts its element's sites in the structure's order.", "Spin–orbit coupling is left out, which can move the gradients at and beside Yb and Ir. In our tests it moved some heavy elements' by next to nothing, and Bi's in Bi₂Se₃ by over half.", "The gradients are those of the magnetic state, whose order, uneven filling of the orbitals or slight distortion can give a site a gradient or an asymmetry that the structure's symmetry forbids. Where it makes a site's atoms differ, the largest is given. An NQR line leaves out the hyperfine field of that order, which would split it.", "The gradient at Ir depends on how its open d shell is filled, which spin–orbit coupling, left out here, can change. In our tests on four salts of Fe with nearly degenerate d orbitals, the splittings were mostly 1.6 to 3 times too large.", "The remaining notes are on the crystal's structure and ground state.", "r²SCAN binds trivalent Yb too weakly, by about 0.6 eV for each Yb atom beyond its usual error, and divalent YbCl₂ by 0.4, in our tests against measurement. It also puts Yb's filled 4f levels too high, which narrows the gap of a compound of divalent Yb or closes it.", "Beside the open 4f shell of trivalent Ce, Eu or Yb, the gap in r²SCAN usually opens at the 4f levels, and was 4 to 8 times too narrow in our tests on five oxides.", "The magnetic orders were compared without spin–orbit coupling, which is strong on Ir, and can change which is lowest.", "r²SCAN can choose the wrong magnetic order, or give one to a crystal that really has none."], "caution": "The crystal's structure or ground state is in some doubt; see the notes after the results.", "structure": {"cell": {"a": 5.801, "b": 5.487, "c": 8.099, "beta": 103.82}, "sites": [["Yb", "2a", 0.1461, 0, 0.1912], ["Ir", "2a", 0.3217, 0.9879, 0.7259], ["F", "2a", 0.0579, 0.2956, 0.0147], ["F", "2a", 0.1319, 0.2798, 0.709], ["F", "2a", 0.0356, 0.7828, 0.6881], ["F", "2a", 0.2854, 0.9884, 0.4841], ["F", "2a", 0.3716, 0.9733, 0.967], ["F", "2a", 0.384, 0.682, 0.2438], ["F", "2a", 0.4943, 0.1953, 0.2654]], "relaxed_in": "r²SCAN", "starting_structure": "a guess, made by putting other elements into another crystal's structure, and relaxing or resizing it with learned potentials"}, "values": {"sites": {"Yb": {"Vzz_1e21_V_per_m2": null}, "Ir": {"Vzz_1e21_V_per_m2": -37.8, "asymmetry": 0.08, "Vzz_axis": "towards a neighbouring F", "isotope": "191Ir", "quadrupole_coupling_size_MHz": 746, "highest_NQR_line_MHz": 374}, "F1": {"Vzz_1e21_V_per_m2": 6.5, "asymmetry": 0.48}, "F2": {"Vzz_1e21_V_per_m2": 17.7, "asymmetry": 0.33}, "F3": {"Vzz_1e21_V_per_m2": 18.7, "asymmetry": 0.18}, "F4": {"Vzz_1e21_V_per_m2": 17.7, "asymmetry": 0.34}, "F5": {"Vzz_1e21_V_per_m2": 17.7, "asymmetry": 0.4}, "F6": {"Vzz_1e21_V_per_m2": 18.5, "asymmetry": 0.05}, "F7": {"Vzz_1e21_V_per_m2": 17.6, "asymmetry": 0.22}}}, "ground_state": {"method": "r²SCAN", "program": "dft", "energy_above_hull_meV_per_atom": 0, "magnetic_order": "ferromagnetic", "kind_of_order_is_decided_in_this_method": false}, "notes_on_the_results": {"notes": ["In 10²¹ V/m², Vzz comes out as +10.5 (asymmetry 0.44) at Yb. That isn't given as a value, since the f shell may be partly filled, and this calculation can't be relied on for which of its orbitals are filled.", "Among the atoms of Ir, Vzz lies along 2 different directions.", "By Löwdin's projections in the DFT code, Ir's d orbitals hold 6.66 electrons, and dxy + dx²−y² − (dxz + dyz)/2 − dz² is −0.61, with z along the axis of Vzz. These counts move charge from anions to cations, so they compare only between sites with like neighbours, and to about 0.03 electron. A positive imbalance makes Vzz more positive, but uneven p orbitals, which aren't counted, often outweigh it.", "The gradient at Ir is less sure than the known error says.", "The remaining notes are on the crystal's structure and ground state.", "The crystal's relaxation moved far from the starting structure.", "The magnetic order is undecided, since the lowest states are too close to rank with confidence.", "The gap depends on the order: in r²SCAN and on the same k-points, another state, with opposed spins and no net moment, has a gap that is 0.07 eV wider.", "We don't give the band gap with spin–orbit coupling, which is in doubt."]}, "run_times": {"this_property": ["r²SCAN single point with electric field gradients (18 atoms, 192 k-points, spin-polarised): 7.3 min on 4 vCPUs (Intel Xeon).", "r²SCAN single point (18 atoms, 192 k-points, spin-polarised): 4.7 min on 16 vCPUs (Intel Xeon).", "Together these used 1.7 vCPU-hours."]}}